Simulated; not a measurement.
{"formula": "Tl2InSbBr6", "space_group": "R3", "property": "Mössbauer parameters", "of": {"nucleus": "121Sb"}, "method": {"name": "r²SCAN+rVV10", "program": "dft", "known_error": "In our tests its isomer shifts missed 16 measured ones by 0.5 mm/s on average, and its quadrupole couplings missed 83 measured ones of various elements, three of them Sb's, by 10% in the median."}, "notes": ["The parameters are for atoms at rest. Velocities are for the γ ray of 37.13 keV. The coupling is eQVzz, for the ground level's tabulated quadrupole moment Q of −543 mb (Stone, IAEA, INDC(NDS)-0833, 2021).", "The isomer shift is against InSb, from the density at the nucleus by a straight line that is fitted to the measured shifts of 16 sites. In our tests that line put InSb itself at +0.47 mm/s, and not at zero. How well it ranks similar crystals hasn't been tested.", "Spin–orbit coupling is left out, which can move the gradients at and beside Tl, In and Sb. In our tests it moved some heavy elements' by next to nothing, and Bi's in Bi₂Se₃ by over half.", "The remaining notes are on the crystal's structure and ground state.", "Without spin–orbit coupling, the gap in r²SCAN+rVV10 of a halide of Tl or Pb is typically about 10% too narrow.", "With spin–orbit coupling a gap in r²SCAN+rVV10 is usually too narrow, so it needn't be nearer the real one than the gap without."], "caution": "The crystal's structure or ground state is in some doubt; see the notes after the results.", "structure": {"cell": {"a": 8.378, "c": 16.872}, "sites": [["Tl", "3a", 0, 0, 0], ["Tl", "3a", 0, 0, 0.4676], ["In", "3a", 0, 0, 0.2454], ["Sb", "3a", 0, 0, 0.7245], ["Br", "9b", -0.01, 0.3923, 0.4716], ["Br", "9b", 0.0876, 0.685, 0.294]], "relaxed_in": "r²SCAN+rVV10", "starting_structure": "a calculated one from the Alexandria database"}, "values": {"sites": {"Sb": {"isomer_shift_mm_per_s": -8.65, "quadrupole_coupling_mm_per_s": 2.59, "Vzz_1e21_V_per_m2": -5.9, "asymmetry": 0, "Vzz_axis": "along c"}}}, "ground_state": {"method": "r²SCAN+rVV10", "program": "dft", "energy_above_hull_meV_per_atom": 123, "magnetic_order": "none"}, "notes_on_the_results": {"notes": ["By Löwdin's projections, Sb's valence shell holds 1.94 s and 2.16 p electrons, of which the p orbital along the axis of Vzz holds 0.75 electrons, and the two across it 0.71 each on average. These counts move charge from anions to cations, so they compare only between sites with like neighbours, and to about 0.03 electron. In our tests an imbalance of under 0.2 electron followed the gradient poorly. In a few test crystals an s electron was worth about −19 mm/s of shift, and a p electron +1.", "The remaining notes are on the crystal's structure and ground state.", "The crystal's relaxation moved far from the starting structure."]}, "run_times": {"this_property": ["r²SCAN+rVV10 single point with electric field gradients (10 atoms, 5×5×5 k-mesh): 45 s on 4 vCPUs (Intel Xeon).", "r²SCAN+rVV10 single point (10 atoms, 5×5×5 k-mesh): 53 s on 4 vCPUs (Intel Xeon).", "Together these used 6.5 vCPU-minutes."]}}